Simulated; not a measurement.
{"formula": "Hf2SnC", "space_group": "P6_3/mmc", "property": "the elastic constants, and the bulk, shear and Young's moduli, in a hybrid", "method": {"name": "small strains in a hybrid, starting from the crystal as relaxed in r²SCAN0", "program": "dft", "run_in": "r²SCAN0", "as_run": ["The DFT code strained the relaxed crystal in r²SCAN0. Its stresses are corrected for a coarse k-mesh by runs of r²SCAN. r²SCAN has next to no gap there, so that correction is rough. With unscreened exchange a metal's shear constants may be further off."], "in_general": "The crystal is strained slightly along each independent direction, in the hybrid that relaxed it and its own magnetic order. Each cell's atoms are relaxed on a coarse k-mesh, and r²SCAN's change of stress on a fine one corrects for that, except in a magnetic or correlated insulator, or where a strain nearly closes r²SCAN's gap. The moduli are Hill's means at 0 K. The DFT code relaxes the crystal and each strained cell's atoms, and gives the stresses. Our own scripts combine them and fit the constants.", "caveats": ["Those differ slightly, which adds to the error of any difference between the runs, and can by itself fail a check."]}, "caution": "Some of these results are doubtful; see the notes after them.", "values": {"bulk_modulus_in_GPa": 154, "shear_modulus_in_GPa": 91, "Young's_modulus_in_GPa": 229}, "structure": {"cell": {"a": 3.312, "c": 14.469}, "sites": [["Hf", "4f", "1/3", "2/3", 0.5852], ["Sn", "2c", "1/3", "2/3", 0.25], ["C", "2a", 0, 0, 0]], "relaxed_in": "r²SCAN0", "starting_structure": "a calculated one from the Materials Project"}, "notes_on_the_results": {"notes": ["The DFT code strained the relaxed crystal in r²SCAN0. Its stresses are corrected for a coarse k-mesh by runs of r²SCAN. r²SCAN has next to no gap there, so that correction is rough. With unscreened exchange a metal's shear constants may be further off.", "Elastic constants in GPa (atoms relaxed under strains of about 2%, x along a and y in the plane of a and b): C₁₁ = 253, C₁₂ = 79.9, C₁₃ = 113, C₃₃ = 275, C₄₄ = 109.", "A polycrystal, by Hill's mean: bulk modulus 154 GPa, shear modulus 91.4 GPa, Young's modulus 229 GPa, Poisson's ratio 0.25.", "With 128 k-points on the coarse mesh in place of 98, the bulk and shear moduli are 153 and 98.4 GPa, and single strains' stiffnesses move by up to 16%.", "Held at the hybrid's lattice and not its own, and with its atoms relaxed, r²SCAN gives a bulk modulus of 152 GPa and a shear modulus of 94.9 GPa."], "on_the_method": {"caveats": ["With 128 k-points on the coarse mesh in place of 98, the bulk and shear moduli are 153 and 98.4 GPa, and single strains' stiffnesses move by up to 16%."]}}, "run_times": {"this_calculation": ["r²SCAN relaxation in a fixed cell for the elastic constants, 5 runs (8 atoms, 2,000 k-points): from 26 s to 2.2 min (both of those: 4 steps) on 16 vCPUs (AMD EPYC), summing to 5.6 min.", "r²SCAN0 relaxation in a fixed cell for the elastic constants, 4 runs (8 atoms, 98 k-points): from 95 s (3 steps) to 9.3 min (5 steps) on 16 vCPUs, summing to 22 min.", "r²SCAN single point for the elastic constants, 8 runs (8 atoms): from 4 s (98 k-points) to 7 s (128 k-points) on 4 vCPUs (AMD EPYC), summing to 43 s.", "r²SCAN single point for the elastic constants, 2 runs (8 atoms, 2,000 k-points): 16 s each on 4 vCPUs (AMD EPYC).", "r²SCAN single point for the elastic constants, 2 runs (8 atoms, 2,000 k-points): 26 to 40 s each on 16 vCPUs.", "r²SCAN0 single point for the elastic constants, 4 runs (8 atoms, 128 k-points): 36 s to 1.8 min each on 16 vCPUs, summing to 5.2 min.", "Together these used 9.1 vCPU-hours."]}}